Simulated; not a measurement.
{"material": "amorphous SiO₂/largely crystalline HfO₂ with an oxide layer of 75% Lu and 25% P", "family": "dipole layers between amorphous silica and largely crystalline hafnia", "design": {"dopant": "Lu", "codopant": "P", "share": 25}, "added_cations_1e14_per_cm2": {"Lu": 5.44, "P": 1.81}, "method": "Learned potentials made this structure. NEP89 quenched the two films, and PET-MAD relaxed them, and then, with every mass set to 25 u, melted the middle of the stack at 5000 K, held it at 3200 K for 4.5 ps, cooled it to 1400 K in 9 ps and then to 100 K, and relaxed it. r²SCAN at 500 eV (PAW, Γ point, dipole correction) then relaxed it for up to 12 steps, towards 0.12 eV/Å. Atoms tagged 0 stayed where the potentials put them, and those tagged 2 moved as one body. The undoped stacks' and crystalline oxides' values were calculated beforehand in the DFT code, with the same PAW files. A threshold shift is the vacuum step of a blank, which is the same stack with a layer of HfO₂, less this stack's. In trials with P alone, no chain of bonds joined the silica to the hafnia in 3 of 16 cells. The shift of such a cell is that of two separate faces with the oxide between them, and not of a bonded gate stack.", "check_against_measurements": "This method missed its check: for six elements, differences between mean shifts were 0.32 V off, where 0.25 was allowed and predicting no change gives 0.44. That supports a large change's direction, and not its size. The other quantities are unchecked. No measured shift was compared for Lu. No measured shift was compared for P.", "limits": "There is no silicon channel, gate metal or fixed charge, and the layer was put at the interface by hand. The potentials have no explicit long-range electrostatics. PET-MAD's energies favour large dipoles more than r²SCAN's do, so it probably exaggerates differences between layers. The slab's free faces can set its gap. The melt's height is fixed by an assumed volume for each oxide, which the added thickness mostly repeats.", "note": "This is one small glass. Its step scatters from glass to glass by 0.6 to 1.2 V, depending on the layer, so only the mean of many is a prediction. A state's shares are as the DFT code divides it among the atoms, and another division would give other shares.", "zero_of_the_shifts": "The blank only adds HfO₂ to HfO₂, which should shift nothing, yet its vacuum step lies 0.26 ± 0.05 V from that of the stack with no layer, for an unknown cause. So the zero of these shifts is unsure by about that much, and those from the blank were mostly more negative than the measured ones.", "threshold_shift_of_all_cells_V": {"mean": -0.301, "standard_error": 0.088, "cells": 125, "mean_from_the_stack_with_no_layer": -0.046}, "r2SCAN": {"vacuum_step_hafnia_less_silica_eV": 0.459, "slab_gap_eV": 3.585, "highest_filled_state_shares": {"O": 0.96, "Si": 0.0, "Hf": 0.04, "Lu": 0.0, "P": 0.0}, "lowest_empty_state_shares": {"O": 0.72, "Si": 0.17, "Hf": 0.03, "Lu": 0.08, "P": 0.01}, "threshold_shift_V": -1.689, "largest_force_left_eV_per_angstrom": 0.078, "dopants": {"Lu": {"effective_coordination_number": 4.39, "oxygen_bond_angstrom": 2.134, "share_of_its_oxygens_on_Si": 0.3, "share_of_its_oxygens_on_Hf": 0.7}, "P": {"effective_coordination_number": 3.94, "oxygen_bond_angstrom": 1.533, "share_of_its_oxygens_on_Si": 0.25, "share_of_its_oxygens_on_Hf": 0.62}}, "Si_O_Si_bridges": 43, "oxygens_on_one_Si": 10, "O_O_bonds": 0}, "structure_from_the_learned_potentials": {"cell_angstrom": [10.5, 10.5, 29.0], "elements": "O Si O O Si Si O O O O O Si O Si O Si O O Si O O O O Si Si O Si O Si O Si O O O Si Si O O Si O O O Si O Si O Si Si Si O O O Si Si O O O Si O O O O O O O Si O O O O O O O O O Hf Hf O O O O O O O O Hf O O O O O O O Hf O O O O O O Hf Hf O O O O Hf O Hf Hf O O O Hf Hf O O O O Hf O O O Hf O Hf O O O Hf Hf Hf O Hf O Hf O Hf Hf Hf Hf O O Hf Lu O Lu O Lu P Lu O O Lu O O O O O O Lu O O P O O", "tags": "1000001100100110001011011011110010101011100100010011000011100010000010102122111222221221122212122111122111111221111212211121222222222211112211111111111111111111111111", "positions_angstrom": [[8.43, 9.438, 9.462], [5.124, 1.172, 6.058], [5.323, 3.706, 8.396], [8.865, 1.651, 5.761], [7.66, 2.62, 6.28], [10.136, 1.412, 6.731], [9.676, 4.124, 15.904], [4.41, 0.293, 10.099], [8.237, 4.099, 6.028], [4.528, 6.225, 8.402], [0.781, 0.357, 12.569], [8.641, 9.618, 7.888], [7.549, 8.554, 5.037], [5.1, 10.414, 11.542], [4.763, 3.776, 12.471], [0.167, 6.698, 8.422], [8.772, 8.165, 7.186], [3.753, 8.69, 8.863], [3.157, 10.145, 9.254], [9.89, 0.076, 7.61], [0.683, 3.888, 9.944], [5.258, 1.332, 12.407], [0.75, 8.021, 7.626], [9.474, 6.766, 11.311], [1.261, 0.91, 11.172], [2.434, 0.303, 7.922], [7.341, 8.731, 10.426], [8.23, 7.79, 11.432], [2.058, 3.865, 10.776], [3.268, 4.309, 9.804], [5.025, 7.752, 8.447], [9.002, 6.321, 5.218], [6.105, 2.26, 10.216], [10.246, 2.674, 7.76], [8.687, 3.704, 11.682], [6.013, 2.256, 8.593], [9.656, 3.048, 12.763], [3.163, 4.462, 6.999], [10.171, 2.738, 9.408], [0.241, 6.992, 12.345], [6.618, 9.879, 11.278], [3.552, 1.296, 5.678], [1.809, 5.321, 6.697], [2.223, 2.331, 11.378], [9.44, 5.14, 6.246], [1.423, 5.681, 8.25], [2.34, 0.419, 6.312], [8.267, 4.49, 16.7], [8.935, 7.883, 5.578], [7.305, 10.165, 7.164], [2.01, 10.193, 10.388], [7.169, 3.453, 12.282], [4.047, 4.688, 8.391], [1.264, 8.144, 6.077], [5.156, 1.198, 7.696], [0.493, 4.634, 5.976], [6.235, 7.908, 9.552], [5.784, 2.733, 11.737], [8.781, 3.155, 10.157], [9.471, 5.82, 7.724], [0.996, 1.225, 5.906], [10.416, 8.448, 5.173], [8.865, 5.317, 11.63], [2.024, 6.709, 5.83], [6.22, 2.295, 5.568], [6.49, 9.203, 6.115], [7.465, 2.416, 7.884], [5.609, 8.139, 6.971], [10.205, 7.01, 9.905], [2.268, 9.375, 5.79], [0.122, 1.358, 10.098], [5.518, 10.246, 5.381], [4.372, 4.944, 23.913], [8.382, 6.131, 16.467], [6.856, 10.193, 22.146], [8.331, 3.193, 23.533], [5.392, 6.644, 19.532], [3.256, 6.315, 18.993], [5.84, 6.915, 14.392], [1.606, 3.19, 22.147], [4.374, 8.442, 23.91], [6.853, 3.194, 22.15], [9.579, 3.202, 21.945], [4.374, 1.443, 23.91], [0.598, 8.296, 20.235], [5.741, 4.944, 22.44], [4.332, 10.195, 21.953], [5.456, 4.798, 20.341], [6.908, 4.101, 15.842], [1.606, 6.69, 22.149], [1.932, 1.438, 23.96], [9.626, 1.445, 23.899], [10.104, 0.756, 15.19], [0.493, 4.94, 22.432], [5.08, 9.037, 15.878], [7.186, 8.444, 23.961], [1.931, 4.938, 23.962], [8.465, 8.815, 19.926], [3.018, 9.109, 18.086], [1.621, 2.687, 14.449], [1.824, 7.673, 18.573], [0.496, 8.439, 22.43], [4.328, 6.695, 21.955], [10.256, 4.928, 20.182], [8.441, 0.822, 19.049], [5.284, 6.462, 17.477], [10.263, 2.643, 14.621], [10.406, 6.858, 18.102], [5.981, 2.241, 16.732], [0.496, 1.439, 22.429], [7.187, 1.442, 23.96], [0.126, 9.8, 17.978], [0.174, 1.49, 20.382], [6.734, 10.123, 19.292], [9.622, 3.133, 19.672], [1.932, 8.441, 23.961], [2.047, 6.615, 16.642], [6.855, 6.693, 22.151], [1.609, 10.19, 22.144], [10.49, 6.418, 16.085], [2.391, 1.364, 17.232], [5.416, 0.638, 17.881], [9.625, 4.945, 23.906], [4.63, 3.011, 19.841], [9.626, 8.442, 23.901], [8.332, 6.691, 23.534], [4.326, 3.198, 21.955], [9.579, 6.694, 21.945], [7.184, 4.943, 23.964], [3.077, 3.189, 23.539], [8.332, 10.191, 23.531], [5.744, 1.442, 22.439], [9.582, 10.194, 21.945], [3.079, 10.189, 23.537], [5.69, 8.544, 20.154], [3.778, 10.314, 16.723], [4.652, 1.567, 15.456], [9.201, 6.883, 19.801], [3.078, 6.689, 23.539], [5.744, 8.443, 22.438], [3.618, 5.298, 17.034], [7.736, 1.647, 16.252], [8.332, 3.846, 18.189], [10.039, 10.133, 19.794], [6.623, 7.626, 16.372], [4.148, 4.514, 15.16], [0.757, 9.741, 14.348], [2.678, 9.72, 15.079], [5.922, 4.923, 14.102], [1.355, 6.087, 13.026], [4.108, 8.298, 14.139], [0.699, 5.462, 14.238], [4.89, 3.626, 17.927], [3.579, 2.675, 14.051], [5.796, 1.476, 20.279], [10.193, 8.115, 15.259], [1.831, 4.964, 12.021], [4.309, 9.389, 12.431], [0.407, 2.631, 18.168], [2.5, 6.997, 13.365], [8.945, 0.074, 16.919], [2.682, 2.628, 19.382], [7.39, 6.434, 19.275], [1.939, 2.572, 18.019], [2.24, 3.878, 17.26], [7.342, 9.271, 17.53]]}, "structure_after_r2SCAN": {"cell_angstrom": [10.5, 10.5, 29.0], "elements": "O Si O O Si Si O O O O O Si O Si O Si O O Si O O O O Si Si O Si O Si O Si O O O Si Si O O Si O O O Si O Si O Si Si Si O O O Si Si O O O Si O O O O O O O Si O O O O O O O O O Hf Hf O O O O O O O O Hf O O O O O O O Hf O O O O O O Hf Hf O O O O Hf O Hf Hf O O O Hf Hf O O O O Hf O O O Hf O Hf O O O Hf Hf Hf O Hf O Hf O Hf Hf Hf Hf O O Hf Lu O Lu O Lu P Lu O O Lu O O O O O O Lu O O P O O", "tags": "1000001100100110001011011011110010101011100100010011000011100010000010102122111222221221122212122111122111111221111212211121222222222211112211111111111111111111111111", "positions_angstrom": [[8.443, 9.419, 9.456], [5.124, 1.172, 6.058], [5.323, 3.706, 8.396], [8.865, 1.651, 5.761], [7.66, 2.62, 6.28], [10.136, 1.412, 6.731], [9.599, 3.834, 15.648], [4.381, 0.313, 10.064], [8.237, 4.099, 6.028], [4.528, 6.225, 8.402], [0.693, 0.276, 12.499], [8.641, 9.618, 7.888], [7.549, 8.554, 5.037], [5.092, 10.36, 11.48], [4.649, 3.675, 12.284], [0.167, 6.698, 8.422], [8.772, 8.165, 7.186], [3.753, 8.69, 8.863], [3.138, 10.132, 9.254], [9.89, 0.076, 7.61], [0.665, 3.855, 9.91], [5.244, 1.251, 12.367], [0.75, 8.021, 7.626], [9.435, 6.701, 11.293], [1.197, 0.858, 11.13], [2.434, 0.303, 7.922], [7.349, 8.706, 10.411], [8.208, 7.745, 11.414], [2.047, 3.798, 10.724], [3.25, 4.242, 9.748], [5.025, 7.752, 8.447], [9.002, 6.321, 5.218], [6.13, 2.174, 10.186], [10.246, 2.674, 7.76], [8.633, 3.637, 11.644], [6.013, 2.256, 8.593], [9.583, 2.866, 12.643], [3.163, 4.462, 6.999], [10.134, 2.723, 9.4], [0.22, 6.932, 12.293], [6.628, 9.876, 11.226], [3.552, 1.296, 5.678], [1.809, 5.321, 6.697], [2.181, 2.263, 11.33], [9.44, 5.14, 6.246], [1.423, 5.681, 8.25], [2.34, 0.419, 6.312], [8.185, 4.17, 16.444], [8.935, 7.883, 5.578], [7.305, 10.165, 7.164], [1.967, 10.151, 10.349], [7.095, 3.416, 12.223], [4.047, 4.688, 8.391], [1.264, 8.144, 6.077], [5.156, 1.198, 7.696], [0.493, 4.634, 5.976], [6.241, 7.892, 9.533], [5.734, 2.649, 11.678], [8.73, 3.163, 10.091], [9.471, 5.82, 7.724], [0.996, 1.225, 5.906], [10.416, 8.448, 5.173], [8.844, 5.251, 11.625], [2.024, 6.709, 5.83], [6.22, 2.295, 5.568], [6.49, 9.203, 6.115], [7.465, 2.416, 7.884], [5.609, 8.139, 6.971], [10.162, 6.987, 9.888], [2.268, 9.375, 5.79], [0.064, 1.327, 10.061], [5.518, 10.246, 5.381], [4.306, 4.549, 23.605], [8.3, 5.81, 16.239], [6.79, 9.798, 21.838], [8.265, 2.798, 23.224], [5.336, 6.279, 19.274], [3.191, 6.048, 18.733], [5.878, 6.742, 14.151], [1.54, 2.795, 21.839], [4.308, 8.047, 23.602], [6.787, 2.799, 21.842], [9.513, 2.807, 21.637], [4.308, 1.048, 23.602], [0.532, 7.928, 19.959], [5.675, 4.549, 22.132], [4.266, 9.8, 21.645], [5.403, 4.411, 20.032], [6.825, 3.812, 15.579], [1.54, 6.295, 21.841], [1.866, 1.043, 23.652], [9.56, 1.05, 23.591], [10.143, 0.356, 15.021], [0.427, 4.546, 22.124], [5.059, 8.78, 15.715], [7.12, 8.049, 23.653], [1.865, 4.543, 23.654], [8.404, 8.471, 19.648], [2.986, 8.853, 17.856], [1.493, 2.491, 14.33], [1.757, 7.418, 18.283], [0.43, 8.044, 22.122], [4.262, 6.3, 21.646], [10.119, 4.529, 19.852], [8.42, 0.514, 18.782], [5.229, 6.149, 17.214], [10.153, 2.254, 14.474], [10.344, 6.515, 17.865], [6.0, 1.938, 16.469], [0.43, 1.044, 22.121], [7.121, 1.047, 23.652], [0.106, 9.406, 17.714], [0.145, 1.115, 20.072], [6.709, 9.785, 19.084], [9.515, 2.712, 19.383], [1.866, 8.046, 23.652], [1.974, 6.374, 16.407], [6.789, 6.298, 21.842], [1.543, 9.796, 21.836], [10.401, 6.106, 15.881], [2.355, 1.115, 16.944], [5.396, 0.367, 17.615], [9.559, 4.55, 23.598], [4.579, 2.639, 19.532], [9.56, 8.047, 23.593], [8.266, 6.296, 23.226], [4.26, 2.804, 21.647], [9.513, 6.299, 21.637], [7.118, 4.548, 23.655], [3.011, 2.794, 23.231], [8.267, 9.797, 23.222], [5.678, 1.048, 22.131], [9.516, 9.799, 21.637], [3.013, 9.794, 23.228], [5.647, 8.179, 19.854], [3.742, 10.071, 16.524], [4.619, 1.369, 15.211], [9.134, 6.508, 19.526], [3.012, 6.294, 23.231], [5.678, 8.049, 22.13], [3.525, 5.041, 16.827], [7.763, 1.362, 15.868], [8.189, 3.438, 17.89], [10.003, 9.758, 19.528], [6.604, 7.343, 16.185], [4.031, 4.368, 14.919], [0.754, 9.363, 14.126], [2.676, 9.495, 14.853], [5.844, 4.748, 13.927], [1.342, 5.999, 12.932], [4.152, 8.117, 13.957], [0.711, 5.267, 14.074], [4.821, 3.295, 17.628], [3.456, 2.522, 13.915], [5.764, 1.102, 19.986], [10.092, 7.798, 15.052], [1.861, 4.947, 11.893], [4.288, 9.259, 12.248], [0.323, 2.287, 17.86], [2.449, 6.949, 13.26], [8.913, -0.234, 16.686], [2.601, 2.341, 19.108], [7.332, 6.09, 18.956], [1.862, 2.298, 17.748], [2.134, 3.629, 17.023], [7.314, 8.988, 17.29]]}, "run_times": ["melt and quench of 2 cells with the learned potential PET-MAD, 64 runs (166 atoms): 4,031 to 7,036 s each on 4 vCPUs (AMD EPYC).", "r²SCAN relaxation, 126 runs (166 atoms): 109 to 1,159 s each on 16 vCPUs (AMD EPYC, Intel Xeon).", "HSE06 single point, 4 runs (166 atoms): 487 to 1,197 s each on 16 vCPUs (AMD EPYC, Intel Xeon)."]}